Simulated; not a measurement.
{"formula": "Ag5BiTe6", "space_group": "C2/m", "property": "relaxed structure and formation energy", "method": {"name": "r²SCAN+rVV10", "program": "our DFT code"}, "notes": ["A learned potential took the relaxation's first steps, and DFT finished it. No distortion of lower symmetry was looked for, except any that an order of spins or orbitals brings, so the crystal may be unstable against one.", "The values with spin–orbit coupling rest on a further run, with no atom moved. All the others leave it out. In our tests on six compounds, our DFT code and VASP differed by 0.01 eV per atom on average in the coupling's effect on the formation energy.", "The hull is built from a list of measured and predicted phases of these elements, in the same method. Most of those were relaxed by a learned potential and then loosely by DFT, which in a few left the potential's cell as it was.", "In our tests the cohesive energies of 22 transition metals missed by 0.4 eV per atom on average, and a compound carries its elements' errors in proportion.", "Without spin–orbit coupling, which lowers free atoms of Tl, Pb, Bi and Po, the cohesive energy is too high.", "The states at the Fermi level are averaged over about 0.1 eV.", "A label such as Ag1 counts that element's sites, in the structure's order.", "The formation energy is relative to fcc Ag, rhombohedral Bi and trigonal Te.", "Our list of phases has no other structure of this formula, so none was compared."], "structure": {"cell": {"a": 7.228, "b": 12.516, "c": 7.244, "beta": 109.66}, "sites": [["Ag", "2a", 0, 0, 0], ["Ag", "4g", 0, 0.3446, 0], ["Ag", "4h", 0, 0.1694, 0.5], ["Bi", "2d", 0, 0.5, 0.5], ["Te", "4i", 0.2301, 0, 0.7487], ["Te", "8j", 0.2551, 0.3254, 0.7634]], "relaxed_in": "r²SCAN+rVV10", "before_relaxation": {"source": "a calculated one from the Alexandria database", "space_group": "C2/m", "cell": {"a": 7.376, "b": 12.593, "c": 7.366, "beta": 109.94}, "sites": [["Ag", "2a", 0, 0, 0], ["Ag", "4g", 0, 0.346, 0], ["Ag", "4h", 0, 0.1717, 0.5], ["Bi", "2d", 0, 0.5, 0.5], ["Te", "4i", 0.2169, 0, 0.7361], ["Te", "8j", 0.2412, 0.3249, 0.7708]]}}, "values": {"formation_energy_eV_per_atom": -0.06, "energy_above_hull_meV_per_atom": 47, "cohesive_energy_eV_per_atom": 2.84, "band_gap_eV": 0.0, "states_at_fermi_level_per_eV_per_atom": 0.53, "unenhanced_sommerfeld_coefficient_mJ_per_K2_per_mol_of_atoms": 1.26, "density_g_per_cm3": 8.15, "volume_Å3_per_atom": 25.71, "magnetic_order": "none", "formation_energy_with_spin_orbit_eV_per_atom": -0.047, "band_gap_with_spin_orbit_eV": 0.0, "states_at_fermi_level_with_spin_orbit_per_eV_per_atom": 0.54, "dimensions_of_bonding": 3, "is_polar": false, "nearest_neighbours_Å": {"Ag–Te": 2.85, "Bi–Te": 3.07}, "neighbours": {"Ag1": "6 Te (2 at 2.85 and 4 at 2.97 Å) [AgTe₆ octahedron, angles 85 to 95°]", "Ag2": "6 Te at 2.92 Å [AgTe₆ octahedron, angles 85 to 96°]", "Ag3": "6 Te (4 at 2.91 and 2 at 3.01 Å) [AgTe₆ octahedron, angles 87 to 96°]", "Bi": "6 Te at 3.07 Å [BiTe₆ octahedron]", "Te1": "5 Ag (1 at 2.85, 2 at 2.91 and 2 at 2.92 Å) and 1 Bi at 3.07 Å", "Te2": "5 Ag at 2.91 to 3.01 Å and 1 Bi at 3.07 Å"}, "shortest_distances_of_other_pairs_Å": {"Ag–Ag": 3.89}, "lowest_mixture_of_other_formulas": [{"formula": "Ag2Te", "space_group": "P2_1/c", "share_of_atoms": 0.625, "formation_energy_eV_per_atom": -0.081, "structure_is_from": "the Materials Project"}, {"formula": "Bi2Te3", "space_group": "R-3m", "share_of_atoms": 0.208, "formation_energy_eV_per_atom": -0.268, "structure_is_from": "the Materials Project"}, {"formula": "Te", "share_of_atoms": 0.167}], "energy_above_that_mixture_meV_per_atom": 47}, "notes_on_the_results": {"notes": ["Through their 6 Te, Ag1 and Ag2 each share edges with 10 Ag and 2 Bi, and corners with 4 Ag (Ag–Te–Ag 173 to 174°) and 2 Bi. Through its 6 Te, Ag3 shares edges with 9 Ag and 3 Bi, and corners with 6 Ag (Ag–Te–Ag 173 to 174°). Through its 6 Te, Bi shares edges with 12 Ag, and corners with 6 Ag.", "No lower state came from starting with parallel or opposed spins."], "on_the_method": {"known_error": "On compounds with a large volume per atom in our tests, it missed measured formation enthalpies by 0.06 eV per atom and volumes by 1.7% on average. Its competing phases and elements may have used any of our builds. Put on one zero, their energies agreed within 0.13 meV per atom in nine of ten, but about one magnetic run in fifty ended in another state."}}, "run_times": {"relaxation_and_ground_state": ["The learned potential PET-MAD, first guess at the structure, which DFT may not use (12 atoms): 16 s on 4 vCPUs (Intel Xeon).", "Our DFT code, r²SCAN+rVV10 single point (12 atoms, 30 k-points, spin-polarised): 23 s on 4 vCPUs (Intel Xeon).", "Our DFT code, r²SCAN+rVV10 single point, 10 runs (12 atoms): from 7 s (5×5×5 k-mesh, spin-polarised, light settings) to 25 s (288 k-points) on 16 vCPUs, summing to 2.5 min.", "Our DFT code, r²SCAN+rVV10 relaxation, 2 runs (12 atoms): 29 s (5×5×5 k-mesh, 7 steps) and 47 s (288 k-points, 5 steps) on 16 vCPUs (Intel Xeon).", "Our DFT code, r²SCAN+rVV10 single point with band energies (12 atoms, 160 k-points, bands at 241 k-points): 18 s on 16 vCPUs (AMD EPYC).", "Our DFT code, r²SCAN+rVV10 single point with density of states (12 atoms, 63 k-points, 504-point k-mesh for the density of states): 23 s on 16 vCPUs (Intel Xeon).", "Our DFT code, r²SCAN+rVV10+SOC single point with density of states (12 atoms, 63 k-points, 504-point k-mesh for the density of states): 69 s on 16 vCPUs (Intel Xeon).", "Together these used 93 vCPU-minutes."]}}